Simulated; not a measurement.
{"formula": "C12H17MnN3", "space_group": "P-1", "property": "band gap", "method": {"name": "HSE06, without phonons or spin–orbit coupling", "program": "dft"}, "notes": ["Excitations within a partly filled d shell can absorb light far below this gap.", "Coordinates of k are in the reciprocal axes of the conventional cell.", "The remaining notes are on the crystal's structure and ground state.", "r²SCAN+rVV10 can choose the wrong magnetic order, or give one to a crystal that really has none."], "values": {"band_gap_eV": 4.08, "gap_type": "indirect, but nearly direct", "valence_top_at": "zone-boundary point k = (0.5, 0.5, 0.5)", "conduction_bottom_at": "zone-boundary point k = (0, 0, 0.5)", "least_direct_gap_eV": 4.11, "least_direct_gap_at": "zone-boundary point k = (0, 0, 0.5)"}, "structure": {"cell": {"a": 7.93, "b": 8.844, "c": 9.184, "alpha": 78.08, "beta": 67.36, "gamma": 82.25}, "sites": [["N", "2i", 0.0126, 0.3149, 0.2209], ["N", "2i", 0.1633, 0.6208, 0.928], ["N", "2i", 0.2887, 0.7718, 0.6684], ["H", "2i", 0.0516, 0.0607, 0.8732], ["H", "2i", 0.0967, 0.8542, 0.3882], ["H", "2i", 0.1326, 0.138, 0.3464], ["H", "2i", 0.1304, 0.3243, 0.3854], ["H", "2i", 0.1046, 0.315, 0.6469], ["H", "2i", 0.1957, 0.6744, 0.4524], ["H", "2i", 0.1974, 0.9811, 0.5573], ["H", "2i", 0.2618, 0.7801, 0.0142], ["H", "2i", 0.3144, 0.0356, 0.9967], ["H", "2i", 0.3208, 0.5831, 0.0689], ["H", "2i", 0.387, 0.8782, 0.4317], ["H", "2i", 0.4033, 0.4434, 0.6238], ["H", "2i", 0.4382, 0.9188, 0.7175], ["H", "2i", 0.4098, 0.2775, 0.1438], ["H", "2i", 0.4318, 0.2041, 0.4224], ["H", "2i", 0.4701, 0.4283, 0.2116], ["H", "2i", 0.4641, 0.7319, 0.1619], ["Mn", "2i", 0.1388, 0.3754, 0.9663], ["C", "2i", 0.048, 0.247, 0.3648], ["C", "2i", 0.1271, 0.784, 0.4892], ["C", "2i", 0.1488, 0.6963, 0.7869], ["C", "2i", 0.1618, 0.1371, 0.8356], ["C", "2i", 0.1907, 0.2701, 0.715], ["C", "2i", 0.2551, 0.8651, 0.5308], ["C", "2i", 0.2991, 0.124, 0.901], ["C", "2i", 0.3047, 0.669, 0.9701], ["C", "2i", 0.3469, 0.3392, 0.7042], ["C", "2i", 0.414, 0.2493, 0.8201], ["C", "2i", 0.453, 0.8012, 0.6911], ["C", "2i", 0.4836, 0.6847, 0.8262]], "relaxed_in": "r²SCAN+rVV10", "starting_structure": "a measured one from the Crystallography Open Database"}, "ground_state": {"method": "r²SCAN+rVV10", "program": "dft", "energy_above_hull_meV_per_atom": 163, "band_gap_eV": 2.57, "magnetic_order": "antiferromagnetic"}, "notes_on_the_results": {"notes": ["The remaining notes are on the crystal's structure and ground state.", "Its volume ends 6% smaller than in the measured structure from which it began. The calculation leaves out thermal and zero-point expansion."], "on_the_method": {"known_error": "We have no test on such salts of divalent manganese, and in our tests on ten ionic halides without moments, to which it gave 4 to 6 eV, HSE06 was 1.1 to 2.6 eV narrower than the measured band gap."}}, "run_times": {"this_property": ["HSE06 single point with band energies (66 atoms, 12 k-points, bands at 7 k-points, spin-polarised): 2.8 min on 16 vCPUs (Intel Xeon)."]}}